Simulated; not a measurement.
{"formula": "Sr2Ag4AuGa3", "space_group": "P-4m2", "property": "electric field gradients and quadrupole couplings", "method": {"name": "r²SCAN", "program": "dft", "known_error": "These runs use's own PAW data, which differ from the ground state's."}, "notes": ["The gradients are for atoms at rest. Vzz is the tensor's principal value of largest size. A coupling is the size of eQVzz/h, for the isotope's tabulated quadrupole moment Q (Stone, IAEA, INDC(NDS)-0833, 2021). A site's number counts its element's sites in the structure's order.", "Spin–orbit coupling is left out, which can move the gradients at and beside Au. In our tests it moved some heavy elements' by next to nothing, and Bi's in Bi₂Se₃ by over half."], "caution": "Some of these results are doubtful; see the notes after them.", "structure": {"cell": {"a": 4.517, "c": 10.88}, "sites": [["Sr", "2g", 0, 0.5, 0.2544], ["Ag", "1a", 0, 0, 0], ["Ag", "1b", 0.5, 0.5, 0], ["Ag", "2g", 0, 0.5, 0.6422], ["Au", "1c", 0.5, 0.5, 0.5], ["Ga", "1d", 0, 0, 0.5], ["Ga", "2g", 0, 0.5, 0.8781]], "relaxed_in": "r²SCAN", "starting_structure": "a calculated one from the Alexandria database"}, "values": {"sites": {"Sr": {"Vzz_1e21_V_per_m2": 0.77, "asymmetry": 0.93, "isotope": "87Sr", "quadrupole_coupling_size_MHz": 5.69, "highest_NQR_line_MHz": 0.877}, "Ag1": {"Vzz_1e21_V_per_m2": 3.67, "asymmetry": 0.0}, "Ag2": {"Vzz_1e21_V_per_m2": 2.87, "asymmetry": 0.0}, "Ag3": {"Vzz_1e21_V_per_m2": -3.62, "asymmetry": 0.29}, "Au": {"Vzz_1e21_V_per_m2": 6.68, "asymmetry": 0.0, "Vzz_axis": "along c", "isotope": "197Au", "quadrupole_coupling_size_MHz": 88.4, "highest_NQR_line_MHz": 44.2}, "Ga1": {"Vzz_1e21_V_per_m2": -6.59, "asymmetry": 0.0, "isotope": "69Ga", "quadrupole_coupling_size_MHz": 27.3, "highest_NQR_line_MHz": 13.6}, "Ga2": {"Vzz_1e21_V_per_m2": null}}}, "ground_state": {"method": "r²SCAN", "program": "dft", "energy_above_hull_meV_per_atom": 90, "magnetic_order": "none"}, "notes_on_the_results": {"notes": ["In 10²¹ V/m², Vzz comes out as +0.34 (asymmetry 0.85) at Ga2. That isn't given as a value, since it changes much with the k-points.", "By Löwdin's projections in the DFT code, Au's d orbitals hold 9.73 electrons, and dxy + dx²−y² − (dxz + dyz)/2 − dz² is −0.01, with z along the axis of Vzz. These counts move charge from anions to cations, so they compare only between sites with like neighbours, and to about 0.03 electron. A positive imbalance makes Vzz more positive, but uneven p orbitals, which aren't counted, often outweigh it.", "The gradient at Au is less sure than the known error says. Those of linear gold(I) were 11 to 38% too small, and those of square-planar gold(III) up to 1.9 mm/s off, most of all where the measured one is near zero.", "At Sr, Ag1, Ag2, Ag3 and Ga1, a coarser mesh of k-points may change the gradient by up to a quarter, or by 0.04 × 10²¹ V/m² where it is small.", "Where the asymmetry is near 1, Vzz's sign and axis say little."]}, "run_times": {"this_property": ["r²SCAN single point with electric field gradients (10 atoms, 1,690 k-points): 2.8 min on 4 vCPUs (Intel Xeon).", "r²SCAN single point with electric field gradients on a coarser k-mesh as a check (10 atoms, 784 k-points): 83 s on 4 vCPUs (Intel Xeon).", "r²SCAN single point (10 atoms, 384 k-points): 92 s on 4 vCPUs (Intel Xeon).", "Together these used 23 vCPU-minutes."]}}